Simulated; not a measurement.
{"property": "how strain changes a hop's barrier", "host": "α-Al2O3", "formula": "Al2O3", "defect": "an interstitial S", "symbol": "S_i", "method": "Plane-wave PAW DFT, in a supercell of 190 sites with one k-point away from Γ, Gaussian smearing of 0.01 eV and no symmetry, at 0 K and without vibrations, dispersion or spin–orbit coupling. The starts are the lowest form and the highest saddle of the lowest path for long-range travel that a search with elastic bands had found in r²SCAN, without strain and with an older build. r²SCAN relaxed the atoms to 0.005 eV/Å without strain, and to 0.01 at each strain of the series. The saddle, to twice those forces, came from a minimum-mode search that tested its curvature and order once but not its ends, and was mostly followed by relaxations across that mode and our own Newton steps along it. HSE06 and PBEsol each moved the atoms again, without strain. Each method has its own lattice and elastic constants, and its cutoff's middle is 570 eV in r²SCAN, 510 eV in HSE06 and 510 eV in PBEsol. Each relaxed cell was searched for lower electronic states. A strained one starts from the unstrained structure and magnetic order, so another form may come lower under strain. Dipoles come from the stress less the perfect supercell's, averaged over the defect's own symmetry. Charged formation energies have Kumagai and Oba's correction, with r²SCAN's static permittivity and its slope in the strain. Their dipoles take the band edge's own slope, in place of the program's estimated offset. A barrier is a plain difference of energies.", "known_error": "This kind missed its check against measurements. The main methods missed five measured migration volumes, all small, by 93% of their mean size on average. Only one was in a host with a gap, germanium, where r²SCAN has the right sign but over twice the size. No saddle's anisotropy was checked. A migration volume can depend on the supercell's size, mostly in oxides and Ge. In r²SCAN a larger supercell changed 13 of 77 migration volumes by over 10% and 0.5 Å³, with a median of 19% among those. Ten of them were among the 32 in oxides, and two among the five in Ge.", "definitions": "Strain and stress are positive in tension. The conventional cell's a lies along x and its b in the plane of x and y, and tensors are listed as xx, yy, zz, yz, xz and xy. The elastic dipole is minus the formation energy's slope in the strain, with the atoms' chemical potentials fixed. The relaxation volume is that energy's slope in the pressure, where 1 Å³ is 6.24 meV/GPa. It's the crystal's change of volume at a fixed number of sites. An atom's listed neighbours are only its nearest, and may leave out bonds that are over about a tenth longer. A charged defect's values depend on where its electrons go, and have the Fermi level tied to the valence band's top unless they name the conduction band. Where a strain splits either edge, dipoles and slopes take its mean. The barrier is the saddle's energy over the lowest form's, which needn't lie beside it, and leaves out the defect's formation. The migration dipole is the saddle's less the mean over the lowest form's orientations, and a positive migration volume means that pressure raises the barrier. Under biaxial strain the crystal is a film on the named plane with a free face, and under uniaxial stress a bar along the named direction with free sides, both by linear elasticity. Slopes are for the printed orientation under each equivalent plane or direction. The series takes at each sign the one that lowers the energy most, as if the defect could turn, and does so for the form and the saddle separately, so it gives the easiest copy of this hop, which needn't be enough for long-range travel. The barrier's slopes hold only while a strain splits the lowest form's orientations by less than kT.", "notes": ["In its lowest form the added S has taken a site of O, and the lattice nearby has made room for the O that it ousted.", "Another saddle on the path lay within 0.15 eV of this one, and could become the highest under strain.", "This charge needn't be the stable one at a given Fermi level."], "host_crystal": {"space_group": "R-3c", "a_b_c_Å": {"r²SCAN": [4.759, 4.759, 12.996], "HSE06": [4.753, 4.753, 12.98], "PBEsol": [4.774, 4.774, 13.014]}, "volume_per_atom_Å3": {"r²SCAN": 8.5, "HSE06": 8.46, "PBEsol": 8.56}, "bulk_modulus_GPa": {"r²SCAN": 255, "HSE06": 258, "PBEsol": 242}, "elastic_constants_in_r²SCAN_GPa": {"C11": 499, "C12": 162, "C13": 119, "C14": 22, "C24": -22, "C33": 503, "C44": 150, "C56": 22, "C66": 168}, "band_gap_eV": {"r²SCAN": 7.15, "HSE06": 8.17, "PBEsol": 6.04}, "gap_under_pressure_meV_per_GPa": {"r²SCAN": 49.6, "HSE06": 51.3, "PBEsol": 49.4}}, "lowest_form": {"charge": -2, "net_spin_μB": 0, "structure_in_r²SCAN": {"point_group_within_0.1_Å": "1", "in_words": "One S has 4 Al at 2.13 to 2.21 Å, and lies on a site of O, which in the perfect crystal has 4 neighbours at a mean 1.91 Å. One O lies between the sites, with 4 Al at 1.85 to 1.98 Å and 2 O at 2.20 to 2.22 Å. One O lies between the sites, with 4 Al at 1.84 to 2.01 Å and 2 O at 2.20 to 2.21 Å. A site of O, which in the perfect crystal has 4 neighbours at a mean 1.91 Å, is empty, with 2 Al at 1.62 to 1.67 Å and 2 Al at 2.10 to 2.13 Å from its middle. The host's other largest moves are O by 0.42 Å, O by 0.36 Å, Al by 0.36 Å and O by 0.36 Å.", "nearest_atoms_Å": ["S 0.04 2.01 0.02", "O -0.52 -0.54 -0.99", "O 0.39 -0.99 0.95", "Al -1.41 -0.55 0.64", "Al 0.79 -1.85 -0.63", "Al 0.68 0.72 -1.63", "Al 0.96 0.68 1.53", "Al -1.45 -0.65 -2.74", "Al 0.74 -1.84 2.74", "Al -1.81 2.23 -1.02", "Al 0.91 3.71 0.97", "O 1.99 -0.52 2.41", "O -0.94 1.11 -2.42", "O -0.71 -2.28 -2.42", "O -1.03 -2.04 2.42"]}, "Bader_charges_and_volumes_in_r²SCAN": "S -1.68 e and 18.9 Å³; O -1.71 e and 10.4 Å³; O -1.72 e and 10.5 Å³; the perfect host's Al +2.60 e and 3.1 Å³; the perfect host's O -1.73 e and 12.1 Å³", "elastic_dipole_eV": {"r²SCAN": [53.0, 44.4, 26.2, 0.4, 10.7, -0.8], "HSE06": [52.7, 44.3, 26.0, 0.4, 10.5, -0.7], "PBEsol": [48.8, 41.2, 22.2, 0.5, 9.7, -0.8]}, "relaxation_volume_Å3": {"r²SCAN": 25.5, "HSE06": 25.2, "PBEsol": 24.4}, "relaxation_volume_with_the_Fermi_level_at_the_conduction_band_Å3": {"r²SCAN": 9.6, "HSE06": 8.8, "PBEsol": 8.6}}, "saddle": {"charge": -2, "net_spin_μB": 0, "structure_in_r²SCAN": {"point_group_within_0.1_Å": "1", "in_words": "One S lies between the sites, with 5 Al at 2.10 to 2.45 Å and 4 O at 2.31 to 2.51 Å. One O lies between the sites, with 3 Al at 1.84 to 1.90 Å, 1 Al at 2.15 Å and 1 O at 2.17 Å. A site of O, which in the perfect crystal has 4 neighbours at a mean 1.91 Å, is empty, with 1 Al at 1.75 Å, 2 Al at 1.95 to 2.04 Å and 1 Al at 2.19 Å from its middle. The host's other largest moves are O by 0.69 Å, Al by 0.41 Å, O by 0.33 Å and O by 0.33 Å.", "nearest_atoms_Å": ["O -0.58 -0.48 0.89", "S 0.77 0.37 -0.87", "Al -0.93 -1.31 -0.71", "Al -0.94 1.33 1.31", "Al -0.87 -1.21 2.62", "Al 1.53 -0.12 1.03", "Al -0.98 1.46 -1.57", "O -2.07 0.16 2.33", "Al 1.41 0.02 -3.02", "O 0.96 -1.40 2.34", "O 0.37 1.63 -2.76", "O 2.62 1.54 0.12", "Al 1.47 2.72 -0.77", "O 0.57 -1.60 -2.42"]}, "Bader_charges_and_volumes_in_r²SCAN": "S -1.66 e and 17.1 Å³; O -1.70 e and 10.4 Å³", "elastic_dipole_eV": {"r²SCAN": [49.9, 40.5, 24.5, -1.8, 4.2, -5.1], "HSE06": [49.3, 40.4, 24.3, -2.0, 4.2, -4.9], "PBEsol": [45.6, 37.3, 21.2, -2.0, 3.9, -4.7]}, "relaxation_volume_Å3": {"r²SCAN": 23.7, "HSE06": 23.3, "PBEsol": 22.7}, "relaxation_volume_with_the_Fermi_level_at_the_conduction_band_Å3": {"r²SCAN": 7.8, "HSE06": 6.9, "PBEsol": 6.9}}, "hop": {"largest_moves_between_its_ends": "O by (-1.6, -1.3, 0.5) Å, S by (-1.1, -0.8, 1.1) Å and O by (0.8, 0.0, 0.9) Å", "barrier_eV": {"r²SCAN": 2.41, "HSE06": 2.32, "PBEsol": 2.05}, "migration_dipole_eV": {"r²SCAN": [1.2, -8.1, -1.7, -1.8, 4.2, -5.1], "HSE06": [0.8, -8.1, -1.7, -2.0, 4.2, -4.9], "PBEsol": [0.6, -7.7, -1.0, -2.0, 3.9, -4.7]}, "migration_volume_Å3": {"r²SCAN": -1.8, "HSE06": -1.8, "PBEsol": -1.7}, "slopes_of_the_barrier": {"meV_per_%_of_biaxial_strain": {"(0 0 1)": {"r²SCAN": 61, "HSE06": 65, "PBEsol": 65}}, "meV_per_%_of_strain_under_uniaxial_stress": {"[1 0 0]": {"r²SCAN": -42, "HSE06": -39, "PBEsol": -34}, "[0 1 0]": {"r²SCAN": -10, "HSE06": -9, "PBEsol": -7}, "[1 1 0]": {"r²SCAN": 117, "HSE06": 116, "PBEsol": 110}}}, "classical_rates_with_an_assumed_prefactor_of_1e13_per_s": {"at_400_°C": {"log10_of_hops_per_s": {"r²SCAN": -5.0, "HSE06": -4.4, "PBEsol": -2.3}, "factor_at_1_GPa_of_pressure": {"r²SCAN": 1.2, "HSE06": 1.2, "PBEsol": 1.2}, "range_of_the_methods_in_decades": 2.7}, "at_1000_°C": {"log10_of_hops_per_s": {"r²SCAN": 3.5, "HSE06": 3.8, "PBEsol": 4.9}, "factor_at_1_GPa_of_pressure": {"r²SCAN": 1.1, "HSE06": 1.1, "PBEsol": 1.1}, "range_of_the_methods_in_decades": 1.4}}}, "agreement_of_the_methods": "Each of the defect's volumes and slopes has 3 methods. Of the 9 that aren't close to zero, they agree on every sign, and their range is a median 6% of the largest size.", "series_in_r²SCAN": {"hydrostatic_pressure": {"volume_change_%": [-1.5, 0.0, 1.5], "pressure_GPa": [3.96, 0.0, -3.71], "lowest_form": {"mean_distance_from_S_to_its_4_nearest_Al_Å": [2.155, 2.167, 2.18]}, "saddle": {"mean_distance_from_S_to_its_3_nearest_Al_Å": [2.173, 2.185, 2.196]}, "barrier_eV": [2.367, 2.41, 2.452]}, "biaxial_strain_on_(0 0 1)": {"strain_%": [-2.0, -1.0, 0.0, 1.0, 2.0], "stress_GPa": [-12.97, -6.27, 0.0, 5.85, 11.31], "volume_change_per_unit_strain": 1.53, "lowest_form": {"mean_distance_from_S_to_its_4_nearest_Al_Å": [2.149, 2.157, 2.167, 2.179, 2.191]}, "saddle": {"mean_distance_from_S_to_its_3_nearest_Al_Å": [2.182, 2.183, 2.185, 2.188, 2.193]}, "barrier_eV": [2.284, 2.343, 2.41, 2.463, 2.494]}, "uniaxial_stress_along_[1 0 0]_unless_another_is_named": {"strain_%": [-1.0, 0.0, 1.0], "stress_GPa": [-4.31, 0.0, 4.23], "volume_change_per_unit_strain": 0.54, "lowest_form": {"direction": ["[1 1 0]", null, "[1 0 0]"], "mean_distance_from_S_to_its_4_nearest_Al_Å": [2.167, 2.167, 2.173]}, "saddle": {"direction": ["[1 1 0]", null, "[1 0 0]"], "mean_distance_from_S_to_its_3_nearest_Al_Å": [2.189, 2.185, 2.191]}, "barrier_eV": [2.341, 2.41, 2.412]}}, "run_times": ["r²SCAN relaxation and search for lower states of the perfect supercell, in the DFT code (190 atoms): 118 s on 8 vCPUs (AMD EPYC).", "r²SCAN relaxation and search for lower states, in the DFT code (191 atoms): 647 s on 8 vCPUs (Intel Xeon).", "r²SCAN relaxations and searches for lower states under strain of the perfect supercell, in the DFT code, 4 runs (190 atoms): 191 to 291 s each on 8 vCPUs (AMD EPYC).", "r²SCAN relaxations and searches for lower states under strain, in the DFT code (191 atoms): 4,272 s on 8 vCPUs (Intel Xeon).", "r²SCAN saddle search and search for lower states, in the DFT code (191 atoms): 664 s on 8 vCPUs (AMD EPYC).", "r²SCAN saddle searches and searches for lower states under strain, in the DFT code (191 atoms): 1,242 s on 8 vCPUs (AMD EPYC).", "HSE06 relaxation and search for lower states of the perfect supercell, in the DFT code (190 atoms): 35 s on one H200.", "HSE06 relaxation and search for lower states, in the DFT code (191 atoms): 24 s on one H100.", "HSE06 saddle search and search for lower states, in the DFT code (191 atoms): 33 s on one H100.", "PBEsol relaxation and search for lower states of the perfect supercell, in the DFT code (190 atoms): 55 s on 8 vCPUs (AMD EPYC).", "PBEsol relaxation and search for lower states, in the DFT code (191 atoms): 100 s on 8 vCPUs (AMD EPYC).", "PBEsol saddle search and search for lower states, in the DFT code (191 atoms): 108 s on 8 vCPUs (AMD EPYC)."]}